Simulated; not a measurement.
{"formula": "SrSiP2", "space_group": "I-42d", "property": "refractive index and optical absorption", "method": {"name": "r²SCAN by independent particles, moved to HSE06's gap, without excitons, local fields, phonons or spin–orbit coupling", "program": "dft", "known_error": "In our tests on 54 crystals with direct gaps over 1.2 eV, it missed the refractive index measured below the gap by 3% on average, while Abbe numbers were about a quarter too high, and absorption near the edge was often only half the measured."}, "notes": ["The onsets share the error of HSE06's gap. In our tests on 150 semiconductors to which it gave 1 to 4 eV, HSE06 missed the measured gap by 0.3 eV on average, and was up to about 1 eV too narrow in ionic ones.", "The remaining notes are on the crystal's structure and ground state.", "The gap in r²SCAN is typically 20 to 30% too narrow, by our tests."], "caution": "Some of these results are doubtful; see the notes after them.", "values": {"refractive_index_at_long_wavelengths": 2.89, "electronic_permittivity": 8.37, "refractive_index_at_589_nm": 3.21, "refractive_index_at_589_nm_by_polarisation": {"across c": 3.31, "along c": 3.02}, "birefringence_at_long_wavelengths": 0.248, "birefringence_at_589_nm": 0.292, "abbe_number": null, "onset_of_direct_absorption_at_1_per_μm_eV": 2.69, "onset_above_band_gap_eV": 0.77, "onset_of_direct_absorption_at_10_per_μm_eV": 3.23, "direct_absorption_at_589_nm_per_μm": 0.037, "efficiency_of_an_ideal_solar_cell_0.5_μm_thick_by_direct_absorption_percent": 8.7}, "structure": {"cell": {"a": 6.85, "c": 7.84}, "sites": [["Sr", "4a", 0, 0, 0], ["Si", "4b", 0, 0, 0.5], ["P", "8d", 0.3424, 0.25, 0.125]], "relaxed_in": "r²SCAN", "starting_structure": "a calculated one from the Alexandria database"}, "ground_state": {"method": "r²SCAN", "program": "dft", "energy_above_hull_meV_per_atom": 15, "magnetic_order": "none"}, "notes_on_the_results": {"notes": ["Every transition is moved up by 0.42 eV, which makes the least direct gap 1.92 eV, as in HSE06. That is also its band gap.", "The transition across r²SCAN's least direct gap, at Γ, is forbidden or nearly so: its Kane energy 2|p|²/m is under 0.01 eV. The first transition at that point whose mean Kane energy is 1 eV or more lies 1.22 eV higher.", "Direct absorption that is under 1 per μm, but can still matter in a thick piece, begins at the least direct gap of 1.92 eV.", "The polarisations' onsets lie close together: their spread, from where one reaches 1 per μm to where all do, is 0.02 eV.", "Up to 9 eV, the mean ε₂, smoothed by 0.1 eV, has peaks of 16 at 4.0 eV and 16 at 4.8 eV.", "Light of 589 nm lies above the direct gap, so the index there is the real part of a complex one, which we haven't tested and which can change fast with the wavelength. The mean index rises by 0.3210 from 656 to 486 nm, for an Abbe number of 6.9, which doesn't count, since the crystal absorbs at or near those wavelengths.", "Sunlight (AM1.5G) offers 16.4 mA/cm² above the band gap of 1.92 eV, of which a film 500 nm thick on a mirror, with no reflection at its front, absorbs 5.9. With only the radiative loss of a perfect absorber with that gap, a film's efficiency would be 8.7%.", "The remaining notes are on the crystal's structure and ground state.", "The crystal lies 15 meV per atom above another structure of this formula, one from Alexandria in space group C2/c."]}, "run_times": {"this_property": ["HSE06 single point with band energies (8 atoms, 75 k-points, bands at 5 k-points): 18 s on 16 vCPUs (AMD EPYC).", "r²SCAN single point with independent-particle optics, 2 runs (8 atoms, 5×5×5 k-mesh): 9 s (1 k-point for the optics, 25 empty bands) and 47 s (45 empty bands, k·p interpolation between the k-points) on 4 vCPUs (AMD EPYC).", "Together these used 8.5 vCPU-minutes."]}}